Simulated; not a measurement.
{"formula": "KNa3Zr2Se6", "space_group": "C2/m", "property": "effective masses", "method": {"name": "r²SCAN+rVV10 without spin–orbit coupling or phonons, as the bare bands' conductivity masses, averaged over each edge's carriers at 300 K", "program": "The DFT code and BoltzTraP2 26.3.1", "known_error": "In our tests against HSE06 with spin–orbit coupling, r²SCAN's mean masses were 8% off for the electrons of 12 semiconductors and 13% off for the holes of nine, which were mostly too light."}, "notes": ["A carrier's mass is the harmonic mean over directions.", "The distance to the next band is the least at one k-point, among the states within 0.1 eV of the edge.", "Coordinates of k are in the reciprocal axes of the conventional cell.", "The remaining notes are on the crystal's structure and ground state.", "The gap in r²SCAN+rVV10 is typically 20 to 30% too narrow, by our tests."], "values": {"electron_mass_mₑ": 1.1, "electron_masses_by_direction_mₑ": {"at 12° from the normal to the bc plane": 0.68, "at 12° from c": 1.2, "along b": 2.2}, "electron_density_of_states_mass_mₑ": 1.8, "effective_density_of_conduction_states_at_300_K_per_cm3": 6.2e+19, "conduction_bottom_at": "zone-boundary point k = (0, 1, 0)", "distance_to_the_next_conduction_band_eV": 0.11, "hole_mass_mₑ": 1.0, "hole_masses_by_direction_mₑ": {"at 9° from the normal to the ab plane": 0.67, "at 9° from a": 1.0, "along b": 2.2}, "hole_density_of_states_mass_mₑ": 1.4, "effective_density_of_valence_states_at_300_K_per_cm3": 4.1e+19, "valence_top_at": "Γ", "distance_to_the_next_valence_band_eV": 0.03}, "structure": {"cell": {"a": 7.088, "b": 12.332, "c": 7.242, "beta": 109.92}, "sites": [["K", "2a", 0, 0, 0], ["Na", "2d", 0, 0.5, 0.5], ["Na", "4h", 0, 0.1515, 0.5], ["Zr", "4g", 0, 0.33, 0], ["Se", "4i", 0.2988, 0, 0.772], ["Se", "8j", 0.2321, 0.3111, 0.7696]], "relaxed_in": "r²SCAN+rVV10", "starting_structure": "a calculated one, made by putting other elements into a structure from the Materials Project or the Crystallography Open Database and relaxing it with the learned potential PET-OMat"}, "ground_state": {"method": "r²SCAN+rVV10", "program": "dft", "energy_above_hull_meV_per_atom": 26, "magnetic_order": "none"}, "run_times": {"this_property": ["r²SCAN+rVV10 single point with band energies, 6 runs (12 atoms, 36 k-points): from 5 s (bands at 63 k-points) to 21 s (bands at 296 k-points) on 16 vCPUs, summing to 72 s.", "BoltzTraP2, band interpolation and Boltzmann transport (12 atoms, 7 bands, 698 irreducible k-points): 42 s on 4 vCPUs (AMD EPYC).", "Together these used 22 vCPU-minutes."]}}